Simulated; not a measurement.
{"formula": "K2TiI2Cl4", "space_group": "I4/mmm", "property": "orbital make-up of the electronic states", "method": {"name": "r²SCAN+rVV10, with Löwdin's projections of the states", "program": "our DFT code", "known_error": "In our tests on 61 crystals, our DFT code and VASP agreed within 0.05 eV on a centre and 1 point on a share nine times in ten, but another choice of orbitals often changes a share by 10 to 60% of itself, and typically moves a centre by 0.1 eV, or by 0.3 for an early metal's d and 0.7 for a metal's p."}, "notes": ["Our DFT code projects the states on free atoms' orbitals, made orthogonal by Löwdin's method, and our own script averages over energy, so counts and shares are approximate.", "A shell's centre is the mean energy of the middle 80% of its filled states, over all its element's atoms, and its marks are the means around their 10% and 90% points. Its count includes its share of the bonds, so a formally empty shell has one too.", "Energies are from the valence-band top, and states are counted down to −17 eV. A shell may have gaps between its marks, so its centre is a mean and needn't be a level. Weight in a distant band can pull a mark far out, and the centre too.", "The shares of the highest filled and the lowest empty state are means over any states that are degenerate with them. Those within 0.3 eV can differ, since a flatter band nearby can outweigh that state.", "The rest of the states lies in shells that aren't named, such as most elements' outer s, or in no orbital, as between the atoms. Most metals' empty p shells aren't projected on, so their neighbours' counts and shares take in part of that weight.", "These states are calculated without spin–orbit coupling, which would split I 5p.", "The remaining notes are on the crystal's structure and ground state.", "The gap of a halide in r²SCAN+rVV10 is typically 25 to 35% too narrow, by our tests.", "With spin–orbit coupling a gap in r²SCAN+rVV10 is usually too narrow, so it needn't be nearer the real one than the gap without."], "structure": {"cell": {"a": 7.15, "c": 10.7}, "sites": [["K", "4d", 0, 0.5, 0.25], ["Ti", "2a", 0, 0, 0], ["I", "4e", 0, 0, 0.2609], ["Cl", "8h", 0.2299, 0.2299, 0]], "relaxed_in": "r²SCAN+rVV10", "starting_structure": "a calculated one from the Alexandria database"}, "values": {"filled_shells": {"K 3p": {"electrons_per_atom": 6.0, "centre_eV": -12.59, "lower_mark_eV": -12.6, "upper_mark_eV": -12.6}, "Ti 3d": {"electrons_per_atom": 2.5, "centre_eV": null, "lower_mark_eV": null, "upper_mark_eV": -1.5}, "I 5p": {"electrons_per_atom": 5.4, "centre_eV": -1.01, "lower_mark_eV": -2.9, "upper_mark_eV": -0.3}, "Cl 3p": {"electrons_per_atom": 5.5, "centre_eV": -2.38, "lower_mark_eV": -3.6, "upper_mark_eV": -0.9}}, "shares_within_0.3_eV_of_the_valence_band_top_percent": {"I 5p": 69, "Cl 3p": 29, "Ti 3d": 1, "the rest": 1}, "shares_within_0.3_eV_of_the_conduction_band_bottom_percent": {"Ti 3d": 82, "Cl 3p": 12, "I 5p": 4, "the rest": 3}, "shares_of_the_highest_filled_state_percent": {"I 5p": 67, "Cl 3p": 32, "the rest": 1}, "shares_of_the_lowest_empty_state_percent": {"Ti 3d": 85, "Cl 3p": 11, "I 5p": 1, "the rest": 3}}, "ground_state": {"method": "r²SCAN+rVV10", "program": "our DFT code", "energy_above_hull_meV_per_atom": 23, "magnetic_order": "none"}, "notes_on_the_results": {"notes": ["Part of Ti 3d lies far down, among the s bands, which pull its lower mark down to −7.5 eV, and can pull its centre too, which comes out at −2.88 eV, so neither is given as a value.", "The highest energy at which K 3p holds most of the states is −12.55 eV, and the next band begins 1.15 eV above that."]}, "run_times": {"this_property": ["Our DFT code, r²SCAN+rVV10 single point with density of states (9 atoms, 5×5×5 k-mesh, 11×11×11 k-mesh for the density of states): 25 s on 16 vCPUs (Intel Xeon)."]}}